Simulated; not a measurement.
{"formula": "BaLa4S5", "space_group": "C2/m", "property": "orbital make-up of the electronic states", "method": {"name": "r²SCAN+rVV10, with Löwdin's projections of the states", "program": "our DFT code", "known_error": "In our tests on 61 crystals, our DFT code and VASP agreed within 0.05 eV on a centre and 1 point on a share nine times in ten, but another choice of orbitals often changes a share by 10 to 60% of itself, and typically moves a centre by 0.1 eV, or by 0.3 for an early metal's d and 0.7 for a metal's p."}, "notes": ["Our DFT code projects the states on free atoms' orbitals, made orthogonal by Löwdin's method, and our own script averages over energy, so counts and shares are approximate.", "A shell's centre is the mean energy of the middle 80% of its filled states, over all its element's atoms, and its marks are the means around their 10% and 90% points. Its count includes its share of the bonds, so a formally empty shell has one too.", "Energies are from the Fermi level, and states are counted down to −12 eV, or −17 for Ba 5p, La 5d and S 3p. A shell may have gaps between its marks, so its centre is a mean and needn't be a level. Weight in a distant band can pull a mark far out, and the centre too.", "Densities of states are of both spins, and are converged to about 5%, except beside narrow peaks and in dips. Those at the Fermi level are averaged over about 0.1 eV, so beside a steep edge they take in its tail.", "The rest of the states lies in shells that aren't named, such as most elements' outer s, or in no orbital, as between the atoms. Most metals' empty p shells aren't projected on, so their neighbours' counts and shares take in part of that weight.", "The empty d shell of Ba is projected on for the shares, and not for the counts.", "The d shells of Ba and La are wide enough to take in part of the neighbours' states, so their weight in the filled states and at the Fermi level can be too high.", "The f shell of La is empty in the free atom, so its count is mixed in from other states, and its weight in the filled states and at the Fermi level depends much on the projection.", "These states are calculated without spin–orbit coupling, which would split Ba 5p."], "structure": {"cell": {"a": 13.989, "b": 4.2, "c": 10.322, "beta": 119.55}, "sites": [["Ba", "2a", 0, 0, 0], ["La", "4i", 0.1999, 0, 0.7911], ["La", "4i", 0.4033, 0, 0.5993], ["S", "2c", 0, 0, 0.5], ["S", "4i", 0.2027, 0, 0.3107], ["S", "4i", 0.39, 0, 0.1041]], "relaxed_in": "r²SCAN+rVV10", "starting_structure": "a calculated one from the Alexandria database"}, "values": {"filled_shells": {"Ba 5p": {"electrons_per_atom": 5.9, "centre_eV": -13.92, "lower_mark_eV": -14.8, "upper_mark_eV": -12.4}, "La 5d": {"electrons_per_atom": 2.1, "centre_eV": null, "lower_mark_eV": null, "upper_mark_eV": -0.3}, "La 4f": {"electrons_per_atom": 0.2, "centre_eV": -2.61, "lower_mark_eV": -4.8, "upper_mark_eV": -0.1}, "S 3p": {"electrons_per_atom": 4.7, "centre_eV": -4.46, "lower_mark_eV": -5.3, "upper_mark_eV": -3.8}}, "states_at_the_fermi_level_per_eV_per_atom": 0.49, "mean_states_per_eV_per_atom_in_ranges_from_the_fermi_level": {"−1.5 to 0 eV": 0.26, "−0.3 to 0 eV": 0.41, "0 to 0.3 eV": 0.57, "0 to 1.5 eV": 0.9}, "shares_at_the_fermi_level_percent": {"La 5d": 64, "La 4f": 15, "Ba 5d": 10, "S 3p": 6, "the rest": 6}, "states_at_the_fermi_level_per_eV_per_atom_of_its_element": {"Ba 5d": 0.47, "La 5d": 0.78, "La 4f": 0.18, "S 3p": 0.055}}, "ground_state": {"method": "r²SCAN+rVV10", "program": "our DFT code", "energy_above_hull_meV_per_atom": 27, "magnetic_order": "none"}, "notes_on_the_results": {"notes": ["Part of La 5d lies far down, among the s bands, which pull its lower mark down to −10.1 eV, and can pull its centre too, which comes out at −3.50 eV, so neither is given as a value.", "Within 1.5 eV of the Fermi level the density of states, per eV and atom and averaged over about 0.1 eV, is highest (3.36) at the upper end of that range. Within 1.5 eV of the Fermi level it is lowest (0.070) at the lower end of that range."]}, "run_times": {"this_property": ["Our DFT code, r²SCAN+rVV10 single point with density of states, 2 runs (10 atoms, 9×9×9 k-mesh, 17×17×17 k-mesh for the density of states): 2.0 to 2.3 min each on 16 vCPUs (AMD EPYC).", "Of these, the runs added for the analysis of the shells (methods run: r²SCAN+rVV10) used 32 vCPU-minutes.", "Of these, the runs added for the analysis of the Fermi level (methods run: r²SCAN+rVV10) used 37 vCPU-minutes.", "A calculation may also rest on runs that weren't added for it."]}}